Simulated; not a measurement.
{"material": "amorphous SiO₂/largely crystalline HfO₂ with an oxide layer of 75% Ta and 25% Ce", "family": "dipole layers between amorphous silica and largely crystalline hafnia", "design": {"dopant": "Ce", "codopant": "Ta", "share": 75}, "added_cations_1e14_per_cm2": {"Ce": 1.81, "Ta": 5.44}, "method": "Learned potentials made this structure. NEP89 quenched the two films, and PET-MAD relaxed them, and then, with every mass set to 25 u, melted the middle of the stack at 5000 K, held it at 3200 K for 4.5 ps, cooled it to 1400 K in 9 ps and then to 100 K, and relaxed it. r²SCAN at 500 eV (PAW, Γ point, dipole correction) then relaxed it for up to 12 steps, towards 0.12 eV/Å. Atoms tagged 0 stayed where the potentials put them, and those tagged 2 moved as one body. The undoped stacks' and crystalline oxides' values were calculated beforehand in the DFT code, with the same PAW files. A threshold shift is the vacuum step of a blank, which is the same stack with a layer of HfO₂, less this stack's.", "check_against_measurements": "This method missed its check: for six elements, differences between mean shifts were 0.32 V off, where 0.25 was allowed and predicting no change gives 0.44. That supports a large change's direction, and not its size. The other quantities are unchecked. No measured shift was compared for Ce.", "limits": "There is no silicon channel, gate metal or fixed charge, and the layer was put at the interface by hand. The potentials have no explicit long-range electrostatics. PET-MAD's energies favour large dipoles more than r²SCAN's do, so it probably exaggerates differences between layers. The slab's free faces can set its gap. The melt's height is fixed by an assumed volume for each oxide, which the added thickness mostly repeats.", "note": "This is one small glass. Its step scatters from glass to glass by 0.6 to 1.2 V, depending on the layer, so only the mean of many is a prediction. A state's shares are as the DFT code divides it among the atoms, and another division would give other shares.", "zero_of_the_shifts": "The blank only adds HfO₂ to HfO₂, which should shift nothing, yet its vacuum step lies 0.26 ± 0.05 V from that of the stack with no layer, for an unknown cause. So the zero of these shifts is unsure by about that much, and those from the blank were mostly more negative than the measured ones.", "threshold_shift_of_all_cells_V": {"mean": -0.377, "standard_error": 0.063, "cells": 125, "mean_from_the_stack_with_no_layer": -0.113}, "r2SCAN": {"vacuum_step_hafnia_less_silica_eV": -0.501, "slab_gap_eV": 1.182, "highest_filled_state_shares": {"Si": 0.0, "O": 0.95, "Hf": 0.05, "Ta": 0.0, "Ce": 0.0}, "lowest_empty_state_shares": {"Si": 0.0, "O": 0.03, "Hf": 0.0, "Ta": 0.0, "Ce": 0.96}, "threshold_shift_V": -1.294, "largest_force_left_eV_per_angstrom": 0.086, "dopants": {"Ce": {"effective_coordination_number": 4.47, "oxygen_bond_angstrom": 2.204, "share_of_its_oxygens_on_Si": 0.11, "share_of_its_oxygens_on_Hf": 0.56}, "Ta": {"effective_coordination_number": 4.68, "oxygen_bond_angstrom": 1.924, "share_of_its_oxygens_on_Si": 0.25, "share_of_its_oxygens_on_Hf": 0.61}}, "Si_O_Si_bridges": 43, "oxygens_on_one_Si": 10, "O_O_bonds": 0}, "structure_from_the_learned_potentials": {"cell_angstrom": [10.5, 10.5, 30.0], "elements": "Si O O Si O O Si O O O O O O O O O O O Si Si O Si O O O O Si Si O O Si O O Si Si O Si O Si Si O O O O Si Si O O O O O O O Si Si O O O Si Si Si O O Si O O O Si O O O Si O O O O Hf O O O O Hf O O O O Hf O O O O O O Hf O Hf O O Hf O O O O Hf Hf Hf Hf Hf O Hf Hf Hf Hf O Hf Hf Hf O Hf O O O O Hf O Hf O O O O O O O O O O Hf O O Hf O Hf O O O O O O O O O Ta O Ta Ta Ce O O O O O O O Ta O Ce Ta O Ta O O", "tags": "001001101000110110010000100110111011001001111000011011011100100101110101111211211112112222121222212212221121211121221122111221112212122211222112111111111111111111111111111", "positions_angstrom": [[9.808, 4.388, 6.216], [6.827, 3.411, 8.01], [9.734, 6.692, 12.199], [0.954, 9.727, 6.664], [6.502, 7.398, 5.668], [2.986, 8.343, 9.321], [2.958, 4.459, 9.363], [2.878, 5.903, 8.572], [8.65, 7.668, 9.936], [0.759, 0.532, 5.678], [5.803, 4.938, 6.22], [9.678, 7.114, 7.671], [6.27, 4.922, 10.288], [2.512, 2.203, 11.777], [9.866, 4.404, 7.831], [1.766, 7.936, 15.904], [7.383, 1.019, 14.828], [4.779, 7.23, 7.505], [6.358, 0.833, 6.652], [10.057, 10.06, 10.738], [8.28, 4.0, 5.822], [10.03, 7.358, 6.108], [0.396, 3.266, 5.723], [7.738, 0.859, 7.55], [6.382, 2.44, 10.334], [0.888, 8.255, 5.982], [6.811, 3.658, 6.413], [0.572, 6.055, 11.524], [2.673, 9.843, 11.458], [4.859, 0.7, 7.368], [0.001, 4.233, 9.28], [0.414, 4.657, 17.761], [7.813, 4.077, 12.48], [3.263, 0.778, 7.802], [5.868, 3.624, 9.337], [3.238, 4.571, 10.979], [3.914, 7.117, 8.848], [10.159, 9.804, 7.686], [6.744, 10.022, 14.871], [6.037, 6.415, 6.863], [4.265, 3.652, 8.829], [1.533, 5.154, 15.53], [8.624, 1.367, 12.318], [1.546, 3.676, 9.178], [2.435, 3.794, 12.175], [0.844, 1.93, 6.528], [7.196, 6.24, 8.021], [6.655, 10.052, 5.67], [10.175, 5.834, 5.542], [0.576, 0.752, 11.211], [0.168, 5.676, 10.002], [2.39, 1.992, 7.091], [1.767, 7.187, 11.48], [2.221, 0.852, 10.922], [7.415, 8.677, 6.065], [0.59, 8.998, 10.084], [9.504, 3.321, 10.169], [2.91, 0.95, 9.429], [9.21, 0.554, 8.197], [8.287, 7.394, 8.44], [2.932, 4.379, 15.2], [6.299, 2.237, 5.807], [8.869, 8.301, 5.42], [2.058, 8.547, 10.627], [10.222, 1.77, 7.728], [5.292, 5.896, 12.742], [9.195, 9.221, 11.875], [5.878, 6.208, 11.248], [7.6, 8.695, 7.707], [8.991, 0.285, 9.761], [2.43, 9.941, 7.332], [8.625, 7.677, 11.545], [4.976, 5.758, 18.573], [5.168, 9.964, 14.356], [6.224, 5.201, 20.812], [6.253, 8.929, 24.568], [8.148, 7.811, 16.352], [3.024, 8.019, 20.7], [2.755, 8.932, 24.57], [0.767, 10.16, 18.764], [3.172, 10.052, 16.527], [9.455, 9.211, 19.049], [4.516, 8.007, 15.93], [4.5, 6.526, 22.566], [1.239, 6.938, 18.546], [6.757, 6.739, 15.316], [4.498, 2.529, 24.142], [9.751, 6.49, 24.527], [1.002, 9.251, 22.757], [2.751, 3.677, 24.58], [9.792, 5.244, 20.815], [6.249, 1.236, 24.513], [4.06, 0.268, 18.885], [2.752, 10.366, 23.037], [0.994, 1.281, 22.557], [6.254, 10.367, 23.04], [4.497, 1.276, 22.556], [1.444, 1.43, 16.955], [9.753, 10.37, 23.043], [9.753, 8.934, 24.575], [10.081, 8.498, 17.151], [4.502, 9.249, 22.751], [8.002, 1.28, 22.561], [4.503, 7.783, 24.147], [1.03, 1.06, 20.34], [8.015, 1.226, 20.471], [0.999, 2.528, 24.147], [3.512, 1.989, 17.982], [6.246, 3.677, 24.57], [1.362, 6.905, 20.543], [7.902, 6.749, 20.376], [9.499, 4.022, 19.218], [8.004, 7.783, 24.148], [9.74, 7.785, 20.419], [6.25, 5.117, 23.046], [2.75, 5.118, 23.052], [4.591, 6.615, 20.345], [6.27, 0.117, 20.905], [1.002, 7.785, 24.152], [9.75, 1.238, 24.518], [7.94, 7.9, 18.406], [2.679, 0.052, 21.009], [7.967, 5.331, 18.88], [9.752, 5.12, 23.053], [8.005, 6.529, 22.565], [1.046, 9.915, 16.653], [9.655, 10.439, 20.869], [6.212, 7.783, 20.811], [8.002, 4.003, 22.76], [8.006, 9.252, 22.755], [4.762, 8.366, 18.923], [2.752, 6.49, 24.523], [0.035, 2.671, 14.8], [2.748, 1.235, 24.508], [1.001, 4.004, 22.765], [6.255, 6.487, 24.518], [4.912, 9.554, 17.384], [9.809, 0.21, 15.955], [4.497, 4.0, 22.755], [8.0, 2.531, 24.147], [9.749, 3.68, 24.579], [4.453, 9.671, 20.474], [2.735, 5.488, 20.858], [0.998, 6.531, 22.569], [4.737, 3.083, 19.04], [7.981, 9.027, 14.457], [3.03, 3.852, 13.673], [2.063, 2.326, 19.304], [7.098, 7.216, 11.772], [3.623, 7.674, 13.641], [7.529, 2.86, 19.423], [5.086, 6.632, 14.532], [4.273, 5.245, 15.428], [8.044, 2.82, 11.312], [3.328, 9.164, 14.724], [7.392, 1.749, 17.025], [6.762, 9.527, 16.485], [9.511, 6.362, 16.059], [9.483, 2.685, 17.43], [6.605, 3.738, 17.08], [1.039, 4.661, 12.243], [4.878, 6.964, 10.189], [9.885, 2.382, 20.319], [0.61, 3.044, 16.495], [5.348, 1.161, 17.022], [9.667, 0.62, 14.004], [0.731, 6.551, 16.768], [2.86, 3.261, 16.357], [6.131, 4.317, 18.815], [1.66, 10.072, 14.466], [8.129, 0.24, 18.715]]}, "structure_after_r2SCAN": {"cell_angstrom": [10.5, 10.5, 30.0], "elements": "Si O O Si O O Si O O O O O O O O O O O Si Si O Si O O O O Si Si O O Si O O Si Si O Si O Si Si O O O O Si Si O O O O O O O Si Si O O O Si Si Si O O Si O O O Si O O O Si O O O O Hf O O O O Hf O O O O Hf O O O O O O Hf O Hf O O Hf O O O O Hf Hf Hf Hf Hf O Hf Hf Hf Hf O Hf Hf Hf O Hf O O O O Hf O Hf O O O O O O O O O O Hf O O Hf O Hf O O O O O O O O O Ta O Ta Ta Ce O O O O O O O Ta O Ce Ta O Ta O O", "tags": "001001101000110110010000100110111011001001111000011011011100100101110101111211211112112222121222212212221121211121221122111221112212122211222112111111111111111111111111111", "positions_angstrom": [[9.808, 4.388, 6.216], [6.827, 3.411, 8.01], [9.71, 6.666, 12.199], [0.954, 9.727, 6.664], [6.502, 7.398, 5.668], [2.988, 8.342, 9.315], [2.95, 4.455, 9.348], [2.878, 5.903, 8.572], [8.63, 7.653, 9.943], [0.759, 0.532, 5.678], [5.803, 4.938, 6.22], [9.678, 7.114, 7.671], [6.291, 4.904, 10.253], [2.473, 2.176, 11.715], [9.866, 4.404, 7.831], [1.613, 7.762, 15.728], [7.204, 0.817, 14.642], [4.779, 7.23, 7.505], [6.358, 0.833, 6.652], [10.038, 10.02, 10.702], [8.28, 4.0, 5.822], [10.03, 7.358, 6.108], [0.396, 3.266, 5.723], [7.738, 0.859, 7.55], [6.337, 2.409, 10.314], [0.888, 8.255, 5.982], [6.811, 3.658, 6.413], [0.542, 6.028, 11.513], [2.634, 9.81, 11.447], [4.859, 0.7, 7.368], [-0.008, 4.206, 9.278], [0.258, 4.45, 17.585], [7.813, 4.028, 12.441], [3.263, 0.778, 7.802], [5.859, 3.607, 9.329], [3.213, 4.557, 10.961], [3.914, 7.117, 8.848], [10.159, 9.804, 7.686], [6.57, 9.816, 14.683], [6.037, 6.415, 6.863], [4.265, 3.652, 8.829], [1.44, 4.992, 15.394], [8.54, 1.29, 12.22], [1.54, 3.669, 9.153], [2.403, 3.757, 12.132], [0.844, 1.93, 6.528], [7.196, 6.24, 8.021], [6.655, 10.052, 5.67], [10.175, 5.834, 5.542], [0.55, 0.719, 11.15], [0.126, 5.65, 9.996], [2.39, 1.992, 7.091], [1.728, 7.158, 11.436], [2.194, 0.817, 10.892], [7.415, 8.677, 6.065], [0.569, 8.968, 10.035], [9.507, 3.264, 10.14], [2.92, 0.924, 9.421], [9.21, 0.554, 8.197], [8.287, 7.394, 8.44], [2.852, 4.22, 15.147], [6.299, 2.237, 5.807], [8.869, 8.301, 5.42], [2.028, 8.518, 10.599], [10.222, 1.77, 7.728], [5.241, 5.772, 12.672], [9.193, 9.189, 11.856], [5.86, 6.162, 11.228], [7.6, 8.695, 7.707], [8.957, 0.24, 9.742], [2.43, 9.941, 7.332], [8.59, 7.645, 11.558], [4.806, 5.521, 18.383], [4.994, 9.742, 14.19], [6.062, 4.923, 20.617], [6.089, 8.627, 24.375], [8.014, 7.629, 16.215], [2.858, 7.743, 20.499], [2.591, 8.629, 24.377], [0.614, 9.931, 18.594], [2.992, 9.874, 16.351], [9.306, 8.969, 18.898], [4.327, 7.831, 15.79], [4.336, 6.224, 22.372], [1.045, 6.752, 18.368], [6.613, 6.575, 15.216], [4.334, 2.226, 23.948], [9.587, 6.188, 24.333], [0.838, 8.948, 22.563], [2.587, 3.374, 24.386], [9.656, 4.979, 20.621], [6.085, 0.933, 24.319], [3.889, 0.054, 18.71], [2.588, 10.064, 22.843], [0.83, 0.978, 22.364], [6.09, 10.064, 22.846], [4.333, 0.973, 22.363], [1.261, 1.244, 16.802], [9.589, 10.068, 22.849], [9.589, 8.631, 24.381], [9.929, 8.297, 16.961], [4.338, 8.946, 22.557], [7.838, 0.977, 22.367], [4.339, 7.48, 23.953], [0.869, 0.814, 20.183], [7.847, 0.977, 20.286], [0.835, 2.226, 23.953], [3.366, 1.808, 17.877], [6.082, 3.375, 24.376], [1.201, 6.624, 20.374], [7.742, 6.498, 20.219], [9.338, 3.775, 19.04], [7.84, 7.48, 23.954], [9.566, 7.534, 20.256], [6.086, 4.814, 22.852], [2.586, 4.815, 22.859], [4.417, 6.36, 20.169], [6.116, -0.152, 20.7], [0.838, 7.482, 23.958], [9.586, 0.935, 24.324], [7.79, 7.679, 18.234], [2.498, -0.231, 20.813], [7.812, 5.092, 18.71], [9.588, 4.818, 22.86], [7.841, 6.226, 22.371], [0.886, 9.738, 16.526], [9.485, 10.175, 20.68], [6.049, 7.506, 20.632], [7.838, 3.7, 22.566], [7.842, 8.949, 22.561], [4.614, 8.159, 18.728], [2.588, 6.187, 24.33], [-0.099, 2.471, 14.618], [2.584, 0.933, 24.314], [0.837, 3.701, 22.571], [6.091, 6.184, 24.324], [4.746, 9.368, 17.209], [9.6, 0.025, 15.853], [4.333, 3.697, 22.561], [7.836, 2.228, 23.953], [9.585, 3.377, 24.386], [4.288, 9.431, 20.284], [2.571, 5.213, 20.646], [0.834, 6.229, 22.376], [4.608, 2.849, 18.939], [7.824, 8.852, 14.241], [3.014, 3.746, 13.612], [1.907, 2.099, 19.176], [7.065, 7.17, 11.763], [3.451, 7.447, 13.527], [7.372, 2.614, 19.228], [4.936, 6.458, 14.472], [4.184, 5.071, 15.43], [8.019, 2.785, 11.262], [3.11, 8.959, 14.562], [7.249, 1.524, 16.86], [6.61, 9.334, 16.296], [9.351, 6.146, 15.89], [9.309, 2.494, 17.224], [6.444, 3.502, 16.905], [1.016, 4.634, 12.224], [4.875, 6.94, 10.175], [9.713, 2.119, 20.118], [0.45, 2.854, 16.323], [5.202, 0.954, 16.873], [9.489, 0.435, 13.91], [0.567, 6.366, 16.595], [2.719, 3.055, 16.243], [5.98, 4.1, 18.64], [1.445, 9.882, 14.302], [7.994, 0.006, 18.521]]}, "run_times": ["melt and quench of 2 cells with the learned potential PET-MAD, 64 runs (171 atoms): 2,213 to 5,624 s each on 4 vCPUs (AMD EPYC, Intel Xeon).", "r²SCAN relaxation, 128 runs (171 atoms): 453 to 12,162 s each on 16 vCPUs (AMD EPYC, Intel Xeon).", "HSE06 single point, 4 runs (171 atoms): 829 to 1,451 s each on 16 vCPUs (Intel Xeon)."]}